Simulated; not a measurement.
{"step": "Rh(acac)2* + O* → Rh(acac)* + CH3C(O)2CHC(CH3)O*", "abbreviations": {"acac": "acetylacetonate, C5H7O2"}, "face": "Rh(100)", "about": "Part of a network of reactions for the thermal atomic layer deposition of Rh on itself. The slab was cut from the crystal at rev-vdW-DF2's lattice (a = 3.811 Å), and is 7.6 Å thick, with its lowest 60% of atoms held. In rev-vdW-DF2 its surface energy is 14% above that of the lowest face that was tried, (111). In rev-vdW-DF2's tests of this slab with Cl, CO and an adatom, a finer k-mesh than the energies' moved an energy of adsorption by up to 0.01 eV (0.6%), a wider cell (where the site was the same) by 0.007 eV (0.4%), and more held layers by 0.02 eV (1.1%), where the percentages are of those energies' mean size.", "method": "Plane-wave PAW DFT in our DFT code. rev-vdW-DF2 made the structures and vibrations, from starts that learned potentials proposed, and r²SCAN+rVV10, optB88-vdW and RPBE are single points on those structures. optB88-vdW is close kin to rev-vdW-DF2, so their agreement shows little, and RPBE has no dispersion, so it binds large fragments too weakly. A star marks what is adsorbed. Each fragment is alone in its cell on a clean face, where a film that grows is crowded and rough. Energies are electronic, with no zero-point energy unless they say so. The slab is Rh125, with its lowest 75 atoms held, in a cell of 1.82 nm² by 25 Å, with a dipole correction. Its k-mesh is 2×2 shifted for structures and 3×3 shifted for energies, which are extrapolated from a Gaussian smearing of 0.2 eV. Each energy had a search for lower electronic states. rev-vdW-DF2's also tested for a magnet, and the other methods have spin only where it found one. Wavenumbers are with the slab held still, so by the reduced mass the stretch of a bond to one of its atoms is too low, by up to about half where that atom is much the lighter. Reactants and products are each at their lowest found, and apart, from runs that aren't among those timed here. Atoms count as bonded within 1.22 times the sum of their covalent radii plus 0.1 Å, and hollows of different stacking aren't told apart.", "search": "The learned potential PET-MAD began 64 scans, and refined the lowest. Another learned potential climbed from 32 copies of the lowest tops. DFT tried 1 of the lowest paths, and a lower one may exist. Moves between sites and conformers are taken to be faster than the step. One calculator jumped between all these structures, which is the likely cause of any warning on its trajectory's energy.", "known_errors": ["Against 15 barriers of small molecules on Ru, Rh, Ir and NiAl, derived from measurements (three are those of functionals that match molecular beams, one of them RPBE), the mean absolute error was 0.41 eV (46% of the mean size) in rev-vdW-DF2, 0.50 (55%) in r²SCAN+rVV10, 0.35 (39%) in optB88-vdW and 0.16 (18%) in RPBE. On average rev-vdW-DF2 put the 7 from the gas 0.56 eV (77%) too low, the 5 splittings on the surface 0.29 eV (31%) too low and the 3 recombinations 0.28 eV (22%) too high. In rev-vdW-DF2, 29 differences between them of over 0.2 eV (0.87 on average) were 58% off, and 86% had the right sign. So rev-vdW-DF2 missed our pass mark (0.2 eV and 25%, with differences under 50% off and 85% right in sign). RPBE met it. Trends between faces are barely tested. No measured case had a halogen, a precursor or a large ligand, or was on Mo or a silicide.", "In all 26 whole reactions that were checked against tabulated enthalpies (of metal halides, carbonyls and RuO₄), all four methods put the way from the gaseous precursor to the film too far uphill, by a mean 1.6 to 1.9 eV a molecule (47% to 57% of the mean size). Their spread doesn't show this error, and how it's shared among the steps is unknown.", "A random 162 steps were searched again on PET-MAD alone, about three times as hard and from another seed. In rev-vdW-DF2 its top was over 0.1 eV lower (about 14% of a typical barrier) in 24, and that much higher in 11. Only 10 of the lower ones were converged saddles that lead to the products, and those were at most 0.5 eV lower.", "As a test of the program alone, VASP made r²SCAN+rVV10 single points on the same structures for 1099 steps of smaller fragments without spin. Its barriers differed from our DFT code's by a mean 0.004 eV (0.6% of their mean size), and by at most 0.03."], "outcome": "The top is a saddle that was converged on DFT's forces, with a negative curvature along its mode. DFT relaxations from its two sides gave the structures before and after it. Those could stop at 0.05 eV/Å, so either may be a shelf and no true minimum. It's the highest point of a path of several stages, not all of which DFT followed.", "top_above_the_reactants_eV": {"r²SCAN+rVV10": 2.06, "optB88-vdW": 1.79, "RPBE": 1.13}, "reaction_energy_eV": {"rev-vdW-DF2": 0.39, "r²SCAN+rVV10": 0.48, "optB88-vdW": 0.48, "RPBE": 0.19, "range": "0.29 eV, 75% of their mean size (0.09 eV without RPBE)", "signs": "agree"}, "rates": {"about": "By transition-state theory, at kT/h over the highest in free energy of the top and the two sides, with no tunnelling, diffusion or count of equivalent paths. Where two fragments meet, a constant is per site, and is to be multiplied by both coverages. The adsorbate's atoms vibrate harmonically on a rigid slab, with imaginary modes and those under 50 cm⁻¹ raised to that, which understates the entropy of what is loosely bound.", "°C": [200, 300, 400], "forward": {"rev-vdW-DF2_zero_point_change_to_the_top_eV": 0.0, "rev-vdW-DF2_prefactor_over_the_top_at_300_°C_per_s": "1.5e+14", "log10_rate_constant_per_s": {"rev-vdW-DF2": [-5.5, -2.0, 0.5], "r²SCAN+rVV10": [-7.9, -4.0, -1.2], "optB88-vdW": [-5.0, -1.6, 0.8], "RPBE": [2.1, 4.2, 5.8], "range": [10.0, 8.2, 7.0], "range_without_RPBE": [2.9, 2.4, 2.0]}}, "backward": {"rev-vdW-DF2_zero_point_change_to_the_top_eV": -0.01, "rev-vdW-DF2_prefactor_over_the_top_at_300_°C_per_s": "3.6e+14", "log10_rate_constant_per_s": {"rev-vdW-DF2": [-0.8, 2.0, 3.9], "r²SCAN+rVV10": [-2.3, 0.7, 2.8], "optB88-vdW": [0.6, 3.1, 4.9], "RPBE": [4.6, 6.4, 7.7], "range": [6.9, 5.7, 4.9], "range_without_RPBE": [2.9, 2.4, 2.1]}}}, "in_rev-vdW-DF2": {"apart": {"Rh(acac)2*": "Rh to 1 Rh; C to 1 Rh (×6); O to 1 Rh (×2)", "O*": "O to 4 Rh", "Rh(acac)*": "Rh to 4 Rh; C to 1 Rh (×3); O to 1 Rh", "CH3C(O)2CHC(CH3)O*": "C to 1 Rh (×2); O to 2 Rh (×2); O to 1 Rh"}, "along_the_path": {"before": {"eV_against_the_top_on_the_structures_mesh": -1.39, "parting_Rh1–O21_Å": 2.32, "forming_C20–O30_Å": 3.17, "bonded": "Rh to 4 Rh; C to 1 Rh (×3); O to 1 Rh (×2); C to 2 Rh; O to 4 Rh"}, "top": {"eV_against_the_top_on_the_structures_mesh": 0.0, "parting_Rh1–O21_Å": 3.45, "forming_C20–O30_Å": 1.77, "bonded": "Rh to 4 Rh; C to 1 Rh (×3); O to 1 Rh (×2); O to 2 Rh"}, "after": {"eV_against_the_top_on_the_structures_mesh": -0.08, "parting_Rh1–O21_Å": 3.38, "forming_C20–O30_Å": 1.48, "bonded": "Rh to 4 Rh; C to 1 Rh (×4); O to 1 Rh (×2); O to 2 Rh"}}, "at_the_top": {"bonds_to_the_slab_Å": {"Rh1–Rh(s)": [2.5, 2.54, 2.56, 2.58], "C8–Rh(s)": [2.23], "O21–Rh(s)": [2.07], "C22–Rh(s)": [2.13], "C24–Rh(s)": [2.26], "O29–Rh(s)": [2.04], "O30–Rh(s)": [1.98, 2.04]}, "own_bonds_Å": {"C2–C6": 1.5, "Rh1–O7": 2.13, "C6–O7": 1.26, "C6–C8": 1.47, "C8–C10": 1.47, "C10–C11": 1.5, "Rh1–O15": 2.13, "C10–O15": 1.26, "C16–C20": 1.51, "C20–O21": 1.33, "C20–C22": 1.5, "C22–C24": 1.46, "C24–C25": 1.51, "C24–O29": 1.32, "C20–O30": 1.77}, "bader_charge_e": -1.17, "bader_charges_e": {"Rh1": 0.42, "C2": 0.0, "C6": 0.82, "O7": -1.06, "C8": -0.14, "C10": 0.82, "C11": 0.0, "O15": -1.06, "C16": 0.03, "C20": 0.85, "O21": -1.02, "C22": -0.1, "C24": 0.62, "C25": 0.0, "O29": -1.01, "O30": -0.79}, "work_function_eV": {"clean": 5.37, "with_it": 4.45}, "d_band_centre_of_the_bonded_atoms_when_clean_eV": -1.69, "largest_move_of_a_slab_atom_Å": 0.27, "wavenumbers_cm-1": "346i 44 65 78 80 88 92 96 106 116 118 139 158 162 173 174 185 190 199 227 232 239 257 275 292 306 325 358 374 421 428 464 491 495 533 537 574 596 638 648 813 854 866 880 885 929 946 968 975 976 978 979 990 999 1116 1152 1160 1200 1238 1271 1313 1330 1333 1337 1338 1353 1391 1393 1396 1406 1410 1411 1415 1424 1481 1515 2867 2918 2923 2931 2944 2969 2977 3003 3013 3013 3017 3038 3044 3048", "structure_Å": "Rh1 0.00 0.00 1.72; C2 -0.45 -3.91 3.35; H3 -1.05 -4.62 2.77; H4 0.61 -4.19 3.31; H5 -0.80 -3.96 4.40; C6 -0.64 -2.50 2.85; O7 0.31 -1.69 2.98; C8 -1.95 -2.10 2.33; H9 -2.70 -2.90 2.35; C10 -2.45 -0.82 2.86; C11 -3.86 -0.75 3.37; H12 -4.54 -1.35 2.74; H13 -3.89 -1.17 4.39; H14 -4.20 0.29 3.41; O15 -1.71 0.19 2.98; C16 1.66 4.55 3.89; H17 2.07 3.81 4.59; H18 2.05 5.54 4.15; H19 0.56 4.55 3.96; C20 2.06 4.17 2.49; O21 1.43 3.13 1.98; C22 3.52 4.31 2.18; H23 3.97 5.22 2.60; C24 4.41 3.16 2.19; C25 5.78 3.32 2.81; H26 5.71 2.99 3.87; H27 6.52 2.66 2.32; H28 6.13 4.36 2.80; O29 4.01 1.91 2.05; O30 1.28 5.41 1.51; Rh(s) -1.45 -1.47 0.24; Rh(s) -1.39 1.33 0.03; Rh(s) 1.36 -1.39 0.03; Rh(s) 1.33 1.28 0.03; Rh(s) 1.26 3.96 0.08; Rh(s) 4.09 4.06 0.14; Rh(s) 4.02 1.33 0.09; Rh(s) 1.36 6.80 0.10"}}, "notes": ["Whatever has over nine atoms other than H is in a wider cell than the rest. Each energy is taken against its own cell's clean slab."], "run_times": ["a search for a fragment's poses with the learned potential PET-MAD (154 atoms): 1,395 s on 16 vCPUs (AMD EPYC).", "a search for a step's saddles with the learned potential PET-MAD (155 atoms): 12,511 s on 16 vCPUs (Intel Xeon).", "rev-vdW-DF2 search for a saddle and its ends in our DFT code, with the learned potential PET-MAD choosing the steps (155 atoms): 2,810 s on 16 vCPUs (Intel Xeon).", "rev-vdW-DF2 relaxation of a slab in our DFT code (125 atoms): 209 s on 16 vCPUs (Intel Xeon).", "a run of our DFT code that needed more memory, 2 runs (125 to 155 atoms): 877 to 912 s each on 16 vCPUs (Intel Xeon).", "rev-vdW-DF2 single point on a slab in our DFT code, with a search for lower electronic states, 2 runs (125 to 155 atoms): 384 to 1,073 s each on 32 vCPUs (AMD EPYC, Intel Xeon).", "r²SCAN+rVV10 single point on a slab in our DFT code, with a search for lower electronic states, 2 runs (125 to 155 atoms): 561 to 724 s each on 16 vCPUs (Intel Xeon).", "optB88-vdW single point on a slab in our DFT code, with a search for lower electronic states, 2 runs (125 to 155 atoms): 151 to 181 s each on 16 vCPUs (AMD EPYC).", "RPBE single point on a slab in our DFT code, with a search for lower electronic states, 2 runs (125 to 155 atoms): 285 to 443 s each on 16 vCPUs (Intel Xeon).", "rev-vdW-DF2 single point on a slab in our DFT code, with a search for lower electronic states (125 atoms): 210 s on 16 vCPUs (Intel Xeon).", "searches for saddles and their ends with a learned potential, and not DFT (155 atoms): 37 s on one shared H100.", "rev-vdW-DF2 force constants of an adsorbate by finite differences in our DFT code, 5 runs (155 atoms): 1,649 to 4,844 s each on 16 vCPUs (AMD EPYC, Intel Xeon)."]}